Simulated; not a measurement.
{"formula": "Hf2VGe2", "space_group": "P4/mbm", "property": "relaxed structure and formation energy", "method": {"name": "r²SCAN", "program": "dft", "known_error": "On magnetic metals in our tests, it missed measured formation enthalpies by 0.08 eV per atom and volumes by 2% on average. Its competing phases and elements may have used any of our builds. Put on one zero, their energies agreed within 0.13 meV per atom in nine of ten, but about one magnetic run in fifty ended in another state."}, "notes": ["A learned potential took the relaxation's first steps, and DFT finished it. No distortion of lower symmetry was looked for, except any that an order of spins or orbitals brings, so the crystal may be unstable against one.", "The values with spin–orbit coupling rest on a further run, with no atom moved and the spins started along c. All the others leave it out.", "The hull is built from a list of measured and predicted phases of these elements, in the same method. Most of those were relaxed by a learned potential and then loosely by DFT, which in a few left the potential's cell as it was.", "In our tests the cohesive energies of 22 transition metals missed by 0.4 eV per atom on average, and a compound carries its elements' errors in proportion.", "The states at the Fermi level are averaged over about 0.1 eV.", "The formation energy is relative to hcp Hf, bcc V and diamond Ge.", "Our list of phases has no other structure of this formula, so none was compared.", "r²SCAN can give a metal moments that are too large, or that the real one lacks, and can choose the wrong order."], "structure": {"cell": {"a": 6.745, "c": 3.808}, "sites": [["Hf", "4g", 0.1717, 0.6717, 0], ["V", "2b", 0, 0, 0.5], ["Ge", "4h", 0.3661, 0.8661, 0.5]], "relaxed_in": "r²SCAN", "before_relaxation": {"source": "a calculated one from the Alexandria database", "space_group": "P4/mbm", "cell": {"a": 6.744, "c": 3.831}, "sites": [["Hf", "4g", 0.1727, 0.6727, 0], ["V", "2b", 0, 0, 0.5], ["Ge", "4h", 0.366, 0.866, 0.5]]}}, "values": {"formation_energy_eV_per_atom": -0.657, "energy_above_hull_meV_per_atom": 47, "cohesive_energy_eV_per_atom": 5.69, "band_gap_eV": 0.0, "states_at_fermi_level_per_eV_per_atom": 0.48, "unenhanced_sommerfeld_coefficient_mJ_per_K2_per_mol_of_atoms": 1.13, "density_g_per_cm3": 10.61, "volume_Å3_per_atom": 17.32, "magnetic_order": "antiferromagnetic", "kind_of_order_is_decided_in_this_method": true, "net_moment_μB_per_formula_unit": 0.0, "formation_energy_with_spin_orbit_eV_per_atom": -0.659, "band_gap_with_spin_orbit_eV": 0.0, "states_at_fermi_level_with_spin_orbit_per_eV_per_atom": 0.49, "dimensions_of_bonding": 3, "is_polar": false, "nearest_neighbours_Å": {"Ge–Ge": 2.55, "V–Ge": 2.63, "Hf–Ge": 2.66}, "neighbours": {"Hf": "6 Ge (2 at 2.66 and 4 at 2.82 Å), 4 V at 3.14 Å and 5 Hf (1 at 3.28 and 4 at 3.53 Å)", "V": "4 Ge at 2.63 Å and 8 Hf at 3.14 Å [distorted cuboctahedron]", "Ge": "1 Ge at 2.55 Å, 2 V at 2.63 Å and 6 Hf (2 at 2.66 and 4 at 2.82 Å)"}, "shortest_distances_of_other_pairs_Å": {"V–V": 3.81}, "lowest_mixture_of_other_formulas": [{"formula": "Hf5Ge4", "space_group": "Pnma", "share_of_atoms": 0.4, "formation_energy_eV_per_atom": -0.763, "structure_is_from": "the Materials Project"}, {"formula": "HfVGe", "space_group": "P4/nmm", "share_of_atoms": 0.4, "formation_energy_eV_per_atom": -0.695, "structure_is_from": "the Materials Project"}, {"formula": "Hf2V3Ge4", "space_group": "P2_1/c", "share_of_atoms": 0.2, "formation_energy_eV_per_atom": -0.607, "structure_is_from": "Alexandria"}], "energy_above_that_mixture_meV_per_atom": 47}, "run_times": {"relaxation_and_ground_state": ["The learned potential PET-OMat, first guess at the structure, which DFT may not use (10 atoms): 8 s on 4 vCPUs (AMD EPYC).", "r²SCAN single point, 8 runs: from 10 s (10 atoms, 180 k-points, light settings) to 1.9 min (20 atoms, 96 k-points, spin-polarised, light settings) on 4 vCPUs (Intel Xeon), summing to 5.6 min.", "r²SCAN single point, 7 runs (20 atoms, spin-polarised): from 15 s (96 k-points, light settings) to 48 s (256 k-points) on 16 vCPUs (AMD EPYC), summing to 3.0 min.", "r²SCAN relaxation, 3 runs (spin-polarised): from 12 s (10 atoms, 216 k-points, 5 steps) to 34 s (20 atoms, 5×5×5 k-mesh, 4 steps) on 16 vCPUs (AMD EPYC), summing to 74 s.", "r²SCAN single point with band energies (20 atoms, 256 k-points, bands at 131 k-points, spin-polarised): 95 s on 16 vCPUs (AMD EPYC).", "r²SCAN single point with density of states (20 atoms, 4×4×4 k-mesh, 8×8×8 k-mesh for the density of states, spin-polarised): 33 s on 16 vCPUs (AMD EPYC).", "r²SCAN+SOC single point with density of states (20 atoms, 4×4×4 k-mesh, 8×8×8 k-mesh for the density of states): 2.6 min on 16 vCPUs (AMD EPYC).", "Together these used 2.8 vCPU-hours."]}}